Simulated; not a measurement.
{"formula": "C10H8CdN6S2", "space_group": "Cmce", "property": "point defect", "of": {"defect": "P on N's site", "site": ["N", "16g", 0.1687, 0.0772, 0.1501]}, "method": {"name": "HSE06 supercell at one k-point, with the atoms held where r²SCAN+rVV10 left them after a search in PBEsol, and corrected for its size", "program": "VASP 6.6.1, with our DFT code for the band gap and the permittivities, and pydefect 0.10.1 for the correction"}, "notes": ["Charges from +2 to −2 were calculated, in a supercell of 108 atoms whose images lie 10.0 Å apart. There, at one mean-value k-point, away from Γ, VASP relaxed 16 defect structures with PBEsol, and then, with r²SCAN+rVV10, the best at each charge that the defect held. A relaxation stops, often at its first step in the second functional, once it is predicted to gain under 4 meV more in the first or 8 meV in the second, and that gain is counted. One that runs out of steps may have up to 50 meV left. The size correction (after Kumagai and Oba) uses a static permittivity of 3.8 to 5.2 by axis. Of two sites it is on the one that is lowest at a charge of 0, by 0.24 eV in PBEsol. Its other charges were started only there, and on another site its levels may differ.", "An electron that might trap itself beside it wasn't sought. Only the nearest neighbours are listed, so longer bonds may be left out.", "The remaining notes are on the crystal's structure and ground state.", "The gap in r²SCAN+rVV10 is typically 20 to 30% too narrow, by our tests."], "caution": "Some of these results are doubtful; see the notes after them.", "values": {"host_band_gap_eV": 3.15, "stable_charges": [0], "transition_levels": []}, "structure": {"cell": {"a": 9.979, "b": 14.988, "c": 8.576}, "sites": [["Cd", "4a", 0, 0, 0], ["C", "8e", 0.25, 0.0363, 0.25], ["C", "8e", 0.25, 0.2147, 0.25], ["C", "8f", 0, 0.1217, 0.6983], ["C", "16g", 0.1719, 0.1665, 0.1468], ["N", "8f", 0, 0.1167, 0.8363], ["N", "16g", 0.1687, 0.0772, 0.1501], ["H", "8e", 0.25, 0.2868, 0.25], ["H", "8e", 0.25, 0.4639, 0.25], ["H", "16g", 0.1102, 0.1991, 0.0596], ["S", "8f", 0, 0.1307, 0.5114]], "relaxed_in": "r²SCAN+rVV10", "starting_structure": "a measured one from the Crystallography Open Database"}, "ground_state": {"method": "r²SCAN+rVV10", "program": "our DFT code", "energy_above_hull_meV_per_atom": 245, "magnetic_order": "none"}, "notes_on_the_results": {"notes": ["VASP then ran HSE06 on two of the defect's structures and on the perfect cell, with the atoms held. Those are the states that were stable in r²SCAN or might become so, and the hybrid hasn't tested any other charge. The valence-band top is the perfect cell's highest level, moved by r²SCAN's step from its k-point to the true top, and the gap of 3.2 eV is HSE06's by our DFT code.", "The defect is neutral at every Fermi level, with no level found in the gap. No positive state was found to be stable in the gap. No negative state was found to be stable in the gap (though the crossing (0/−1) lies only 0.22 eV inside the conduction band).", "Counting from the valence-band top, the study from r²SCAN+rVV10's energies, in the same gap, has no level in the gap.", "At a charge of 0, it has 2 C at 1.72 Å, where N had 2 C at 1.33 Å, and lies 0.3 Å off the site, and 2 H atoms have moved 0.6 to 0.8 Å away from the defect's site.", "HSE06 often makes so wide a gap too narrow, by a few tenths of an eV or, in the widest, by over 2 eV, so levels may lie further from one edge or both than is given, and one just inside the true gap may be missed.", "The remaining notes are on the crystal's structure and ground state.", "Its volume ends 6% smaller than in the measured structure from which it began. The calculation leaves out thermal and zero-point expansion."], "on_the_method": {"known_error": "This sort of defect wasn't checked systematically, but donors' levels deeper than 0.1 eV were 0.3 eV from measured ones on average, and anion vacancies' 0.5 eV."}}, "run_times": {"this_property": ["Our DFT code, r²SCAN single point (54 atoms, 16 k-points): 23 s on 4 vCPUs (AMD EPYC).", "Our DFT code, r²SCAN single point (54 atoms, 72 k-points): 13 s on 16 vCPUs (AMD EPYC).", "Our DFT code, r²SCAN single point with band energies, 3 runs (54 atoms, 16 k-points): from 12 s (bands at 14 k-points) to 21 s (bands at 59 k-points) on 16 vCPUs (AMD EPYC), summing to 50 s.", "Our DFT code, HSE06 single point with band energies (54 atoms, 3×3×3 k-mesh, bands at 4 k-points): 5.0 min on 32 vCPUs (Intel Xeon).", "Our DFT code, r²SCAN single point with band energies (54 atoms, 36 k-points, bands at 4 k-points): 11 s on 16 vCPUs (AMD EPYC).", "Our DFT code, r²SCAN DFPT Γ-point phonons, permittivity and Born charges with their ground state (54 atoms, 36 k-points, further k-points of its own for the field's response): 1.7 min on 16 vCPUs (AMD EPYC).", "pydefect, finite-size charge corrections, 15 runs: 2 to 3 s each on 4 vCPUs (AMD EPYC), summing to 42 s.", "Its runs, timed or not, include those on the perfect crystal, and the semilocal search for the defect's structures."]}}